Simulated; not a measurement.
{"formula": "Sr2CuZn2", "space_group": "C2/m", "property": "plasma frequency and Fermi velocity", "method": {"name": "r²SCAN", "program": "The DFT code and BoltzTraP2 26.3.1", "known_error": "In our tests on 28 metals, its plasma frequencies missed the measured ones by 13% in the median and were mostly too high, most of all in the magnets Fe and FeSn, at 1.7 and 2.6 times the measured."}, "notes": ["BoltzTraP2 interpolated the bands from 5121 irreducible k-points. The sums over the Fermi surface are at 300 K, without spin–orbit coupling. The plasma frequency is Drude's, unscreened. All electrons are taken to have one mean free path λ, which isn't calculated. Correlations that make electrons heavier are left out."], "structure": {"cell": {"a": 11.637, "b": 4.374, "c": 11.572, "beta": 115.38}, "sites": [["Sr", "4i", 0.0966, 0, 0.3913], ["Sr", "4i", 0.297, 0, 0.8578], ["Cu", "4i", 0.4288, 0, 0.1796], ["Zn", "4i", 0.0396, 0, 0.9114], ["Zn", "4i", 0.3887, 0, 0.3784]], "relaxed_in": "r²SCAN", "starting_structure": "a calculated one from the Alexandria database"}, "values": {"plasma_frequency_eV": 3.26, "rms_fermi_velocity_1e5_m_per_s": 4.38, "resistivity_times_mean_free_path_1e-16_ohm_m2": 22.6, "lowest_plasma_frequency_eV": 2.48, "highest_plasma_frequency_eV": 3.79, "resistivity_times_mean_free_path_along_best_axis_1e-16_ohm_m2": 17.3, "resistivity_times_mean_free_path_along_worst_axis_1e-16_ohm_m2": 34.3}, "ground_state": {"method": "r²SCAN", "program": "dft", "energy_above_hull_meV_per_atom": 27, "magnetic_order": "none"}, "notes_on_the_results": {"notes": ["The plasma frequency is 3.79 eV along b, 3.36 at 10° from the normal to the ab plane and 2.48 at 10° from a, with a root mean square of 3.26. On their own k-mesh, these sums have 0.56 states per eV and atom at the Fermi level.", "The resistivity times λ is 17.3 × 10⁻¹⁶ Ω m² along b, 21.8 at 3° from the normal to the ab plane and 34.3 at 3° from a, with a harmonic mean of 22.6."]}, "run_times": {"this_property": ["r²SCAN single point with band energies, 11 runs (10 atoms, 200 k-points): from 13 s (bands at 82 k-points) to 57 s (bands at 1,707 k-points) on 16 vCPUs (AMD EPYC), summing to 6.5 min.", "BoltzTraP2, band interpolation and Boltzmann transport, 4 runs (10 atoms, 7 bands): from 4 s (82 irreducible k-points) to 16 s (1,713 irreducible k-points) on 4 vCPUs (AMD EPYC), summing to 29 s.", "BoltzTraP2, band interpolation and Boltzmann transport (10 atoms, 7 bands, 5,121 irreducible k-points): 79 s on 32 vCPUs (Intel Xeon).", "Together these used 2.5 vCPU-hours."]}}